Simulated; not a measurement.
{"formula": "La4Fe2Sn5", "space_group": "P-1", "property": "altermagnetism and spin splitting", "method": {"name": "r²SCAN", "program": "dft", "known_error": "Its classing of a given order agreed with a second analysis for all 137 antiferromagnets in our tests, so it is as sure as the calculated order and structure."}, "notes": ["In the calculated order, spins are opposed in all of the Fe–Fe pairs at 4.24 Å and in none at 4.49 Å. The real crystal's pattern can be another.", "The values leave out spin–orbit coupling.", "The remaining notes are on the crystal's structure and ground state.", "r²SCAN puts the magnetic metals Cr, Fe and Co too low in energy beside many of their compounds, so one that has been made can seem unstable, most of all where that element is among its competing phases.", "r²SCAN can give a metal moments that are too large, or that the real one lacks, and can choose the wrong order."], "structure": {"cell": {"a": 4.718, "b": 7.775, "c": 8.907, "alpha": 84.32, "beta": 75.08, "gamma": 72.42}, "sites": [["La", "2i", 0.0545, 0.5968, 0.2784], ["La", "2i", 0.3354, 0.0467, 0.282], ["Fe", "2i", 0.197, 0.692, 0.8621], ["Sn", "1a", 0, 0, 0], ["Sn", "2i", 0.3637, 0.3282, 0.9759], ["Sn", "2i", 0.3697, 0.6978, 0.5551]], "relaxed_in": "r²SCAN", "starting_structure": "a guess, made by putting other elements into a known structure and scaling its cell"}, "values": {"is_altermagnet": false, "largest_spin_moment_within_a_sphere_μB": 2.74}, "ground_state": {"method": "r²SCAN", "program": "dft", "energy_above_hull_meV_per_atom": 109, "magnetic_order": "antiferromagnetic"}, "notes_on_the_results": {"notes": ["It isn't an altermagnet, since a translation takes one spin's atoms to the other's, which makes the two spins' bands the same at every k-point. None of the orders that were searched is one.", "The remaining notes are on the crystal's structure and ground state.", "The crystal's relaxation began in space group C2/m with 11 atoms in the primitive cell, and didn't keep that symmetry."]}}